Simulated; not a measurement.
{"formula": "YScSe3", "space_group": "C2/m", "property": "point defect", "of": {"defect": "Sc on Y's site"}, "method": {"name": "r²SCAN+rVV10 supercell at one k-point, searched from several starting structures in PBEsol, corrected for its size, and set against HSE06's band edges", "program": "VASP 6.6.1, with our DFT code for the band edges and the permittivity, and pydefect 0.10.1 for the correction"}, "notes": ["Charges from +2 to −2 were calculated, in a supercell of 50 atoms whose images lie 11.0 Å apart. There, at one mean-value k-point, away from Γ, VASP relaxed 16 defect structures with PBEsol, and then, with r²SCAN+rVV10, the best at each charge that the defect held. A relaxation stops, often at its first step in the second functional, once it is predicted to gain under 4 meV more in the first or 8 meV in the second, and that gain is counted. One that runs out of steps may have up to 50 meV left. The size correction (after Kumagai and Oba) uses a static permittivity of 18 to 26 by axis.", "Where Sc has a partly filled d or f shell, its levels are less sure, since r²SCAN misplaces such a shell.", "An electron that might trap itself beside it wasn't sought. Only the nearest neighbours are listed, so longer bonds may be left out."], "caution": "Some of these results are doubtful; see the notes after them.", "structure": {"cell": {"a": 6.822, "b": 12.063, "c": 6.68, "beta": 109.79}, "sites": [["Y", "4g", 0, 0.3318, 0], ["Sc", "2a", 0, 0, 0], ["Sc", "2d", 0, 0.5, 0.5], ["Se", "4i", 0.25, 0, 0.743], ["Se", "8j", 0.244, 0.156, 0.2535]], "relaxed_in": "r²SCAN+rVV10", "starting_structure": "a calculated one from the Alexandria database"}, "values": {"host_band_gap_eV": 1.44, "stable_charges": [0], "transition_levels": [], "formation_energy_with_fermi_level_at_valence_band_top_eV": {"0": -0.02}, "formation_energy_with_fermi_level_in_mid_gap_eV": -0.02}, "ground_state": {"method": "r²SCAN+rVV10", "program": "our DFT code", "energy_above_hull_meV_per_atom": 25, "magnetic_order": "none"}, "notes_on_the_results": {"notes": ["Aligned by the mean electrostatic potential, HSE06's valence-band top lies 0.22 eV below r²SCAN+rVV10's, and its conduction-band bottom 0.23 eV above r²SCAN+rVV10's, whose gap is 0.99 eV with the supercell's settings. Unless it is said below, a deep level stays put while those edges move, so its depth changes by that edge's shift.", "The defect is neutral at every Fermi level, with no level in the gap.", "At a charge of 0, it has 6 Se at 2.69 to 2.82 Å, where Y had 6 Se at 2.82 to 2.87 Å.", "These energies put the crystal 25 meV per atom above its competing phases of other formulas, which is within the functional's error, so it is taken as level with them, which narrows the chemical potentials' range or fixes them.", "With the Fermi level at the valence-band top, the formation energy is 1.25 eV at a charge of +2. By these runs that charge is never stable, and in a larger cell the defect may not keep it.", "When neutral it costs about nothing, so it mixes freely with the host.", "The remaining notes are on the crystal's structure and ground state.", "At its size, the gap in r²SCAN+rVV10 is typically 20 to 40% too narrow, by our tests, and can be under half the real one."], "on_the_method": {"known_error": "This sort of defect wasn't checked systematically, but donors' levels deeper than 0.1 eV were 0.4 eV from measured ones on average, and anion vacancies' 0.6 eV; formation energies were 0.5 eV off for Schottky and Frenkel pairs, nearly all in halides, and a like calculation of neutral oxygen vacancies was 0.8 eV off."}}, "run_times": {"this_property": ["Our DFT code, r²SCAN single point, 2 runs (10 atoms): 8 s (36 k-points) and 21 s (180 k-points) on 4 vCPUs (AMD EPYC).", "Our DFT code, r²SCAN single point with band energies, 3 runs (10 atoms): from 12 s (80 k-points, bands at 4 k-points) to 25 s (36 k-points, bands at 68 k-points) on 4 vCPUs (AMD EPYC), summing to 50 s.", "Our DFT code, HSE06 single point (10 atoms, 4×4×4 k-mesh): 78 s on 16 vCPUs (AMD EPYC).", "Our DFT code, r²SCAN DFPT Γ-point phonons, permittivity and Born charges with their ground state (10 atoms, 4×4×4 k-mesh, further k-points of its own for the field's response): 65 s on 16 vCPUs (AMD EPYC).", "pydefect, finite-size charge corrections, 17 runs: 2 to 4 s each on 4 vCPUs, summing to 45 s.", "Its runs, timed or not, include those on the perfect crystal, and any on an element, but not those behind its hull of competing phases."]}}